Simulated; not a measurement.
{"formula": "TaCoAu2", "space_group": "P4mm", "property": "electric field gradients and quadrupole couplings", "method": {"name": "r²SCAN", "program": "dft", "known_error": "These runs use the DFT code's usual PAW data, as the ground state did."}, "notes": ["The gradients are for atoms at rest. Vzz is the tensor's principal value of largest size. A coupling is the size of eQVzz/h, for the isotope's tabulated quadrupole moment Q (Stone, IAEA, INDC(NDS)-0833, 2021). A site's number counts its element's sites in the structure's order.", "Spin–orbit coupling is left out, which can move the gradients at and beside Ta and Au. In our tests it moved some heavy elements' by next to nothing, and Bi's in Bi₂Se₃ by over half.", "The gradients are those of the magnetic state, whose order, uneven filling of the orbitals or slight distortion can give a site a gradient or an asymmetry that the structure's symmetry forbids. Where it makes a site's atoms differ, the largest is given. An NQR line leaves out the hyperfine field of that order, which would split it.", "The remaining notes are on the crystal's structure and ground state.", "r²SCAN puts the magnetic metals Cr, Fe and Co too low in energy beside many of their compounds, so one that has been made can seem unstable, most of all where that element is among its competing phases.", "r²SCAN can give a metal moments that are too large, or that the real one lacks, and can choose the wrong order."], "caution": "Some of these results are doubtful; see the notes after them.", "structure": {"cell": {"a": 3.215, "c": 6.188}, "sites": [["Ta", "1a", 0, 0, 0], ["Co", "1b", 0.5, 0.5, 0.2128], ["Au", "1a", 0, 0, 0.4545], ["Au", "1b", 0.5, 0.5, 0.7328]], "relaxed_in": "r²SCAN", "starting_structure": "a calculated one from the Alexandria database"}, "values": {"sites": {"Ta": {"Vzz_1e21_V_per_m2": 7.76, "asymmetry": 0.0, "isotope": "181Ta", "quadrupole_coupling_size_MHz": 595, "highest_NQR_line_MHz": 127}, "Co": {"Vzz_1e21_V_per_m2": 2.88, "asymmetry": 0.0, "isotope": "59Co", "quadrupole_coupling_size_MHz": 29.3, "highest_NQR_line_MHz": 6.27}, "Au1": {"Vzz_1e21_V_per_m2": -6.92, "asymmetry": 0.0, "Vzz_axis": "along c (towards a neighbouring Ta)", "isotope": "197Au", "quadrupole_coupling_size_MHz": 91.5, "highest_NQR_line_MHz": 45.8}, "Au2": {"Vzz_1e21_V_per_m2": -7.57, "asymmetry": 0.0, "Vzz_axis": "along c (towards a neighbouring Co)", "isotope": "197Au", "quadrupole_coupling_size_MHz": 100, "highest_NQR_line_MHz": 50.1}}}, "ground_state": {"method": "r²SCAN", "program": "dft", "energy_above_hull_meV_per_atom": 89, "magnetic_order": "antiferromagnetic"}, "notes_on_the_results": {"notes": ["By Löwdin's projections in the DFT code, Au1's d orbitals hold 9.69 electrons, and dxy + dx²−y² − (dxz + dyz)/2 − dz² is +0.09, with z along the axis of Vzz; Au2's d orbitals hold 9.57 electrons, and dxy + dx²−y² − (dxz + dyz)/2 − dz² is +0.01, with z along the axis of Vzz. These counts move charge from anions to cations, so they compare only between sites with like neighbours, and to about 0.03 electron. A positive imbalance makes Vzz more positive, but uneven p orbitals, which aren't counted, often outweigh it.", "The gradient at Au1 and Au2 is less sure than the known error says. Those of linear gold(I) were 11 to 38% too small, and those of square-planar gold(III) up to 1.9 mm/s off, most of all where the measured one is near zero.", "At Ta and Co, a coarser mesh of k-points may change the gradient by up to a quarter, or by 0.04 × 10²¹ V/m² where it is small."]}, "run_times": {"this_property": ["r²SCAN single point with electric field gradients (8 atoms, 2,916 k-points, spin-polarised): 85 s on 16 vCPUs (Intel Xeon).", "r²SCAN single point with electric field gradients on a coarser k-mesh as a check (8 atoms, 1,372 k-points, spin-polarised): 4.4 min on 4 vCPUs (Intel Xeon).", "r²SCAN single point (8 atoms, 720 k-points, spin-polarised): 2.0 min on 4 vCPUs (Intel Xeon).", "Together these used 48 vCPU-minutes."]}}